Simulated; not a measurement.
{"formula": "Mg3GaBi2", "space_group": "C2/m", "property": "plasma frequency and Fermi velocity", "method": {"name": "r²SCAN+rVV10", "program": "The DFT code and BoltzTraP2 26.3.1", "known_error": "In our tests on 28 metals, its plasma frequencies missed the measured ones by 13% in the median and were mostly too high, most of all in the magnets Fe and FeSn, at 1.7 and 2.6 times the measured."}, "notes": ["BoltzTraP2 interpolated the bands from 1133 irreducible k-points. The sums over the Fermi surface are at 300 K, without spin–orbit coupling. The plasma frequency is Drude's, unscreened. All electrons are taken to have one mean free path λ, which isn't calculated. Correlations that make electrons heavier are left out."], "values": {"plasma_frequency_eV": 4.04, "rms_fermi_velocity_1e5_m_per_s": 7.18, "resistivity_times_mean_free_path_1e-16_ohm_m2": 24.3, "lowest_plasma_frequency_eV": 3.1, "highest_plasma_frequency_eV": 4.72, "resistivity_times_mean_free_path_along_best_axis_1e-16_ohm_m2": 20.4, "resistivity_times_mean_free_path_along_worst_axis_1e-16_ohm_m2": 35.1}, "structure": {"cell": {"a": 15.663, "b": 4.476, "c": 4.204, "beta": 100.03}, "sites": [["Mg", "2a", 0, 0, 0], ["Mg", "4i", 0.3474, 0, 0.8554], ["Ga", "2d", 0, 0.5, 0.5], ["Bi", "4i", 0.1511, 0, 0.6501]], "relaxed_in": "r²SCAN+rVV10", "starting_structure": "a calculated one from the Alexandria database"}, "ground_state": {"method": "r²SCAN+rVV10", "program": "dft", "energy_above_hull_meV_per_atom": 113, "magnetic_order": "none"}, "notes_on_the_results": {"notes": ["The plasma frequency is 4.72 eV at 5° from c, 4.14 along b and 3.10 at 5° from the normal to the bc plane, with a root mean square of 4.04. On their own k-mesh, these sums have 0.29 states per eV and atom at the Fermi level.", "The resistivity times λ is 20.4 × 10⁻¹⁶ Ω m² at 2° from the normal to the ab plane, 21.7 along b and 35.1 at 2° from a, with a harmonic mean of 24.3."]}, "run_times": {"this_property": ["r²SCAN+rVV10 single point with band energies, 5 runs (6 atoms, 320 k-points): from 9 s (bands at 320 k-points) to 15 s (bands at 1,133 k-points) on 16 vCPUs (Intel Xeon), summing to 61 s.", "BoltzTraP2, band interpolation and Boltzmann transport, 3 runs (6 atoms, 5 bands): from 9 s (152 irreducible k-points) to 12 s (1,133 irreducible k-points) on 4 vCPUs (AMD EPYC), summing to 31 s.", "Together these used 18 vCPU-minutes."]}}